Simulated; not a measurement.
{"material": "amorphous La₀.₇Si₀.₃O₁.₄₁N₀.₁₆ on GaN", "family": "amorphous insulators on GaN and silicon carbide", "design": {"channel": "GaN", "host": "La", "guest": "Si", "share": 0.3, "nitrogen": 0.1}, "what": "band alignment of amorphous La₀.₇Si₀.₃O₁.₄₁N₀.₁₆ on GaN(0001)", "method": "The line-up is the mean of 10 stacks in r²SCAN, and the insulator's edges are the median of 6 vibrating cells in dielectric-dependent PBE0. All were quenched with the learned potential PET-MAD. The channel's edges are HSE06's, with spin–orbit coupling. The code is our DFT code, but for the channel's lattice and spin–orbit shift and the permittivity, which are VASP's. The interfaces are abrupt, with no interlayer. A stack has a gap if r²SCAN gives it over 0.3 eV at its one k-point. The others are averaged in, and the barriers are unsound if they are the majority. The optical permittivity is from r²SCAN in VASP.", "check_against_measurements": {"summary": "Barriers for holes were compared with 18 photoemission values from three groups, mostly of simple oxides on GaN. A change of insulator within one group's values was 0.63 eV off, against 1.03 eV for predicting no change, but among the metal oxides alone it was hardly better than predicting no change. Barriers for electrons failed the same check (1.6 eV off, no better than no change), and oxynitrides, the interface's own dipole and the other properties are unchecked.", "properties": {"barrier for holes": {"bar": "missed, with an error in a change of 0.63 eV, where 0.5 was allowed and predicting no change gives 1.03", "least_change_taken_as_resolved": "0.65 eV"}}, "failed": {"barrier for electrons": "an error in a change of 1.63 eV, against a bar of 0.50 and 1.60 for predicting no change"}}, "known_limit": "Against 12 measured cases on GaN and SiC, ten of this method's conduction edges were within about 0.8 eV, as often high as low. MgO's was about 3 eV too low, and that of an oxide of Al and Ti 1.5 eV too high. So a change in the barrier for electrons between insulators was no better than predicting none.", "caveats": ["By our own rule, a cell is partly crystallised if its cations' strongest Bragg peak is over half a perfect crystal's. Glassy ones have 0.15 to 0.4 of it, and some lie between.", "The hybrid's gaps of these glasses can miss those of real films by about 2 eV either way. Silica's is 9.9 eV against a measured 8.9 (Afanas'ev and Stesmans, 2000), and MgO's barriers on GaN are 2.3 eV for holes and 0.1 for electrons, against a measured 1.2 and 2.8 (Supardan and colleagues, 2019)."], "against_photoemission": "This very pair wasn't compared. In the check's La₂O₃ on GaN, the barrier for holes is 0.97 eV below one group's measured value. Nitrogen moves the valence edge, and this design may miss by another amount.", "percent_of_stacks_with_a_gap": 100.0, "channel_gap_ev": 3.154, "values": {"electron_barrier_ev": 1.976, "hole_barrier_ev": 0.202, "insulator_gap_ev": 5.332, "density_g_cm3": 5.314, "optical_permittivity": 3.799}, "standard_errors_of_sampling": {"electron_barrier_ev": 0.123, "hole_barrier_ev": 0.163, "insulator_gap_ev": 0.163, "density_g_cm3": 0.02, "optical_permittivity": 0.022}, "partly_crystallised_but_counted_with_the_rest": {"stacks": "0 of 10", "cells_of_the_glass": "0 of 6"}, "definitions": "The barrier for holes is the channel's valence edge less the insulator's, and that for electrons is the insulator's conduction edge less the channel's. By our own rule, the glass's valence edge passes over one filled level for every 20 anions, which in oxides usually puts it 0.2 to 0.7 eV under the highest, and with nitrogen can put it further. Its conduction edge passes over up to as many empty levels that are spread over fewer than ten atoms.", "run_times": ["r²SCAN and HSE06 on the channel's crystal in our DFT code (4 atoms): 11 s on 16 vCPUs (Intel Xeon).", "melt, quench and vibrations of the glass with PET-MAD, 6 runs (103 atoms): 1,411 to 2,425 s each on 4 vCPUs (AMD EPYC).", "r²SCAN relaxation of the glass in our DFT code, 6 runs (103 atoms): 121 to 479 s each on 16 vCPUs (AMD EPYC).", "levels of the glass in our DFT code, once with HSE06 and twice with dielectric-dependent PBE0, 6 runs (103 atoms): 259 to 692 s each on 16 vCPUs (AMD EPYC, Intel Xeon).", "melt and quench of the insulator on the channel with PET-MAD, 10 runs (279 atoms): 893 to 1,565 s each on 16 vCPUs (AMD EPYC, Intel Xeon).", "r²SCAN relaxation of the stack in our DFT code, 10 runs (369 atoms): 496 to 1,208 s each on 16 vCPUs (AMD EPYC, Intel Xeon)."]}